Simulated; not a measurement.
{"formula": "Ca2Zn2Ge3", "space_group": "Cmcm", "property": "plasma frequency and Fermi velocity", "method": {"name": "r²SCAN", "program": "The DFT code and BoltzTraP2 26.3.1", "known_error": "In our tests on 28 metals, its plasma frequencies missed the measured ones by 13% in the median and were mostly too high, most of all in the magnets Fe and FeSn, at 1.7 and 2.6 times the measured."}, "notes": ["BoltzTraP2 interpolated the bands from 14405 irreducible k-points. The sums over the Fermi surface are at 300 K, without spin–orbit coupling. The plasma frequency is Drude's, unscreened. All electrons are taken to have one mean free path λ, which isn't calculated. Correlations that make electrons heavier are left out."], "structure": {"cell": {"a": 4.524, "b": 18.486, "c": 6.776}, "sites": [["Ca", "4c", 0, 0.0493, 0.25], ["Ca", "4c", 0, 0.8466, 0.25], ["Zn", "8f", 0, 0.3098, 0.5597], ["Ge", "4c", 0, 0.2236, 0.25], ["Ge", "8f", 0, 0.4377, 0.0672]], "relaxed_in": "r²SCAN", "starting_structure": "a calculated one from the Alexandria database"}, "values": {"plasma_frequency_eV": 2.65, "rms_fermi_velocity_1e5_m_per_s": 4.66, "resistivity_times_mean_free_path_1e-16_ohm_m2": 37.9, "lowest_plasma_frequency_eV": 1.92, "highest_plasma_frequency_eV": 3.66, "resistivity_times_mean_free_path_along_best_axis_1e-16_ohm_m2": 22.6, "resistivity_times_mean_free_path_along_worst_axis_1e-16_ohm_m2": 63.2}, "ground_state": {"method": "r²SCAN", "program": "dft", "energy_above_hull_meV_per_atom": 63, "magnetic_order": "none"}, "notes_on_the_results": {"notes": ["The plasma frequency is 3.66 eV along a, 2.01 along b and 1.92 along c, with a root mean square of 2.65. On their own k-mesh, these sums have 0.25 states per eV and atom at the Fermi level.", "The resistivity times λ is 22.6 × 10⁻¹⁶ Ω m² along a, 52.6 along c and 63.2 along b, with a harmonic mean of 37.9."]}, "run_times": {"this_property": ["r²SCAN single point with band energies, 23 runs (14 atoms, 162 k-points): from 13 s (bands at 62 k-points) to 1.8 min (bands at 2,058 k-points) on 16 vCPUs, summing to 21 min.", "BoltzTraP2, band interpolation and Boltzmann transport, 5 runs (14 atoms): from 2 s (7 bands, 62 irreducible k-points) to 32 s (7 bands, 2,423 irreducible k-points) on 4 vCPUs (Intel Xeon), summing to 48 s.", "BoltzTraP2, band interpolation and Boltzmann transport, 2 runs (14 atoms, 7 bands): 2.4 min (6,731 irreducible k-points) and 13 min (14,405 irreducible k-points) on 32 vCPUs.", "Together these used 14 vCPU-hours."]}}